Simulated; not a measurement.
{"formula": "ZnGeP2", "space_group": "I-42d", "property": "the electronic and static permittivities, Born charges and optical vibrations at Γ", "method": {"name": "the dielectric response, starting from the crystal as relaxed in RPBE", "program": "our DFT code", "run_in": "RPBE", "as_run": ["Our DFT code calculated the response to a field and the vibrations at Γ by perturbation theory in RPBE, for the relaxed crystal. The k-mesh may be coarse for the vibrations. It wasn't refined further, since a small error in their forces would change the static permittivity by under 4%."], "by_quantity": ["birefringence: RPBE, of the electrons alone, at long wavelengths; in size", "refractive index: RPBE, of the electrons alone, at long wavelengths"], "in_general": "Perturbation theory gives the electronic permittivity and, except in most magnets, the Born charges. Where it can't take the ground state's functional, another stands in. Harmonic vibrations give the ions' part. Against measurements, r²SCAN's electronic permittivity was typically 5% off (HSE06's 2%), at worst 31% high or 66% low, and the top frequency 3%. Across 120 crystals, r²SCAN's static permittivity was typically 4% off below 20, and 21% above. Our DFT code gives the electrons' response and force constants. A repeat uses VASP. Our own scripts take slopes where runs give only forces or Berry phases, impose symmetry and sum rules, find the modes, and apply Gonze and Lee's formulas.", "caveats": ["In our tests r²SCAN's ε∞ was 7% above measurement in GaAs, but 29% in Cu₂O, whose band edge has d states."]}, "notes": ["Our DFT code calculated the response to a field and the vibrations at Γ by perturbation theory in RPBE, for the relaxed crystal. The k-mesh may be coarse for the vibrations. It wasn't refined further, since a small error in their forces would change the static permittivity by under 4%."], "caution": "Some of these results are doubtful; see the notes after them.", "structure": {"cell": {"a": 5.554, "c": 10.935}, "sites": [["Zn", "4a", 0, 0, 0], ["Ge", "4b", 0, 0, 0.5], ["P", "8d", 0.2548, 0.25, 0.125]], "relaxed_in": "RPBE", "starting_structure": "a measured one from the Crystallography Open Database"}, "values": {"electronic_permittivity": 12.1, "static_permittivity": 14.1, "refractive_index": 3.479, "birefringence": 0.059, "lowest_optical_vibration_at_Γ_in_cm⁻¹": 95, "highest_vibration_at_Γ_without_the_longitudinal_shift_in_cm⁻¹": 364, "highest_vibration_at_Γ_with_the_longitudinal_shift_in_cm⁻¹": 372}, "notes_on_the_results": {"notes": ["Electronic permittivity ε∞, with the ions held: 11.97 in the plane of a and b and 12.38 along c, with a mean of 12.10. Well below the gap and above the vibrations, the mean gives a refractive index of 3.479, and the birefringence is 0.059, with the higher index for a field along c. In RPBE, whose gaps are usually too narrow, the least direct gap is only 1.09 eV, so the index and the figures that follow from it may be too large. In our tests r²SCAN's ε∞ was 7% above measurement in GaAs, but 29% in Cu₂O, whose band edge has d states.", "Born charges in e, as means over directions: Zn +1.75, Ge +2.16, P −1.96.", "Static permittivity, with the ions free and the cell held: 14.0 in the plane of a and b and 14.4 along c, with a mean of 14.1. Of the 2.01 that the ions add to the mean, 0.59 comes from the vibration at 349 cm⁻¹ (kinetic energy 73% P and 26% Ge), 0.55 from that at 316 cm⁻¹ (75% P and 17% Zn) and 0.38 from that at 337 cm⁻¹ (74% P and 23% Ge). The lowest vibration that adds 0.1 or more is at 189 cm⁻¹ (51% Zn and 44% Ge), and adds 0.12. The polar vibrations' mean frequency, weighted by what each adds and taken over inverse squares, is 311 cm⁻¹. That leaves out those under 189 cm⁻¹, which together add only 0.03.", "Optical vibrations at Γ, without the longitudinal shift, in cm⁻¹: 95* (×2), 113*, 116, 134* (×2), 189* (×2), 230, 298, 301, 303* (×2), 316*, 334, 337* (×2), 349* (×2), 355, 364*. Those marked * are infrared-active. The lowest one's kinetic energy is 65% Zn, 18% P and 16% Ge, and the highest one's 82% P and 17% Ge. With the field that a long polar wave brings, the highest frequency in any direction is 372 cm⁻¹, and that vibration's kinetic energy is 77% P and 23% Ge."], "on_the_method": {"caveats": ["In RPBE, whose gaps are usually too narrow, the least direct gap is only 1.09 eV, so the index and the figures that follow from it may be too large."]}}, "run_times": {"this_calculation": ["Our DFT code, RPBE DFPT Γ-point phonons, permittivity and Born charges with their ground state (8 atoms, 147 k-points, 3,264-point non-uniform k-mesh for the field's response in a reduced basis): 15 min on 16 vCPUs (Intel Xeon)."]}}